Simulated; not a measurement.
{"formula": "La12Ir5Pt2", "space_group": "C2/m", "property": "Mössbauer parameters", "of": {"nucleus": "193Ir"}, "method": {"name": "r²SCAN", "program": "dft", "known_error": "These runs use's own PAW data, which differ from the ground state's."}, "notes": ["Spin–orbit coupling is left out, which can move the gradients at and beside Ir and Pt. In our tests it moved some heavy elements' by next to nothing, and Bi's in Bi₂Se₃ by over half."], "values": {"sites": {"Ir1": {"isomer_shift_mm_per_s": 3.66, "quadrupole_splitting_mm_per_s": -5.24, "Vzz_1e21_V_per_m2": -33.5, "asymmetry": 0.29, "Vzz_axis": "at 87° to its shortest bond (to La)"}, "Ir2": {"isomer_shift_mm_per_s": 3.39, "quadrupole_splitting_mm_per_s": -2.15, "Vzz_1e21_V_per_m2": -12.9, "asymmetry": 0.69, "Vzz_axis": "at 81° to its shortest bond (to La)"}, "Ir3": {"isomer_shift_mm_per_s": 3.02, "quadrupole_splitting_mm_per_s": -3.63, "Vzz_1e21_V_per_m2": -23.5, "asymmetry": 0.03, "Vzz_axis": "at 81° to its shortest bond (to La)"}}, "mean_isomer_shift_mm_per_s": 3.3}, "structure": {"cell": {"a": 15.556, "b": 7.869, "c": 10.178, "beta": 107.98}, "sites": [["La", "4i", 0.0813, 0, 0.3231], ["La", "4i", 0.4725, 0, 0.6754], ["La", "8j", 0.1318, 0.2461, 0.0098], ["La", "8j", 0.1912, 0.2576, 0.6485], ["Ir", "2a", 0, 0, 0], ["Ir", "4i", 0.2763, 0, 0.5379], ["Ir", "4i", 0.2987, 0, 0.1249], ["Pt", "4h", 0, 0.2118, 0.5]], "relaxed_in": "r²SCAN", "starting_structure": "a calculated one from the Alexandria database"}, "ground_state": {"method": "r²SCAN", "program": "dft", "energy_above_hull_meV_per_atom": 77, "magnetic_order": "none"}, "notes_on_the_results": {"notes": ["The parameters are for atoms at rest. Velocities are for the γ ray of 73 keV. The splitting has the sign of eQVzz, for the ground level's tabulated quadrupole moment Q of +751 mb (Stone, IAEA, INDC(NDS)-0833, 2021). A site's number counts its element's sites in the structure's order.", "By Löwdin's projections in the DFT code, Ir1's d orbitals hold 8.06 electrons, and dxy + dx²−y² − (dxz + dyz)/2 − dz² is −0.05, with z along the axis of Vzz; Ir2's d orbitals hold 8.12 electrons, and dxy + dx²−y² − (dxz + dyz)/2 − dz² is 0.00, with z along the axis of Vzz; Ir3's d orbitals hold 8.12 electrons, and dxy + dx²−y² − (dxz + dyz)/2 − dz² is −0.05, with z along the axis of Vzz. These counts move charge from anions to cations, so they compare only between sites with like neighbours, and to about 0.03 electron. A positive imbalance makes Vzz more positive, but uneven p orbitals, which aren't counted, often outweigh it.", "The isomer shift is against Ir metal, from the density at the nucleus by a straight line that is fitted to the measured shifts of 7 sites. So few sites make the known error itself unsure, and five of them are complex ions, which we calculated in salts of our own choice."]}, "run_times": {"this_property": ["r²SCAN single point with electric field gradients (19 atoms, 384 k-points): 2.9 min on 16 vCPUs (Intel Xeon).", "r²SCAN single point with electric field gradients on a coarser k-mesh as a check (19 atoms, 192 k-points): 4.7 min on 4 vCPUs (Intel Xeon).", "r²SCAN single point (19 atoms, 192 k-points): 64 s on 16 vCPUs (Intel Xeon).", "Together these used 81 vCPU-minutes."]}}